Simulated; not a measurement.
{"material": "amorphous Ge₁₈Sb₆Te₇₆", "family": "selector and phase-change alloys", "design": {"base": "Te", "second": "Sb", "second_percent": 6, "third": "Ge", "third_percent": 18, "fourth": null, "fourth_percent": 0}, "nominal_atomic_percent": {"Ge": 18.0, "Sb": 6.0, "Te": 76.0}, "method": "One cell of this glass, which learned potentials quenched from the melt and DFT then relaxed. One cell's values scatter about the glass's. The melts were cooled under a load, which was chosen to bring six trial glasses near their measured densities. So fast a quench leaves more disorder than a real glass has, and the composition may really crystallise or unmix. VASP then calculated the cells in r²SCAN+rVV10 at one k-point, without spin. A cell counts as relaxed if no force is over 0.15 eV/Å. A learned potential proposes how the ions follow a strain or a field, and directions in which it slides are pinned. That can leave one cell's modulus a fifth too high. The moduli are Voigt's averages, an upper bound. Neighbours are counted within 0.4 Å of the sum of their covalent radii but not across four-membered rings, and their means are over the atoms. The mean bond length averages each kind of bond's median. The formation energy is from the elements' crystals and molecules, whose runs had their own cutoff and k-meshes, with no correction. The electrons' responses are plain r²SCAN's. The spectrum is of independent electrons on a finer mesh, with the empty bands raised by HSE06's shift. Tauc's line is fitted where α is 100,000 to 400,000 per cm. The index is at 1550 nm, from that spectrum alone. The index leaves out the defects' absorption, below the Tauc gap or under 0.25 eV in r²SCAN. A nearly gapless cell's index can be a fifth from the others'.", "check_against_measurements": {"summary": "Against measurements on chalcogenide films and glasses, this method's mean error, and its root-mean-square error in a change, were: density 3% low and 4% (32 cases, and 1 with no value); Young's modulus 14% low and 20% (32 cases); index 7% high and 11% (18 cases); dielectric constant κ 4% high and 24% (8 cases, and 2 with no value); Tauc gap 22% low and 29% (27 cases). Over amorphous materials of all sorts, they were 1% high and 2% for 50 bond lengths, and 1% high and 13% for 53 coordination numbers. Between like materials the Tauc gap did no better than predicting no change. There were too few cases to judge dielectric constant κ. No formation energy or thermal conductivity was compared.", "properties": {"density": {"bar": "met", "least_change_taken_as_resolved": "10%"}, "Young's modulus": {"bar": "missed, with an error in a change of 20%, against a bar of 13% and 44% for predicting no change", "least_change_taken_as_resolved": "22%"}, "refractive index": {"bar": "missed, with an error in a change of 11%, against a bar of 3.5% and 22% for predicting no change", "least_change_taken_as_resolved": "13%"}, "mean bond length": {"bar": "missed, with an error in a change of 2.7% among films, against a bar of 2% and 22% for predicting no change", "least_change_taken_as_resolved": "4%"}, "mean coordination number": {"bar": "missed, with an error in a change of 13% (15% among films), against a bar of 10% and 69% for predicting no change", "least_change_taken_as_resolved": "17%"}}, "failed": {"Tauc gap, between like materials": "an error in a change of 29%, against a bar of 9% and 24% for predicting no change"}}, "atoms_in_the_cell": {"Ge": 18, "Sb": 6, "Te": 76}, "density_g_per_cm3": 5.582, "youngs_modulus_gpa": 20.826, "mean_coordination": 2.52, "mean_bond_length_angstrom": 2.742, "formation_energy_ev_per_atom": 0.06, "refractive_index": 4.496, "tauc_gap_ev": 0.664, "bulk_modulus_gpa": 16.805, "shear_modulus_gpa": 8.051, "hse06_gap_between_levels_at_gamma_ev": 0.276, "failures": ["It gave no response to a field. Its gap in r²SCAN is under 0.25 eV, which is too narrow for a finite field."], "structure_from_the_learned_potential": {"cubic_cell_side_angstrom": 14.979, "positions_angstrom": {"Ge": [[11.317, 13.649, 2.604], [5.761, 9.802, 2.638], [2.017, 8.116, 4.726], [12.511, 4.547, 6.139], [2.292, 14.288, 1.322], [2.404, 12.273, 9.378], [7.526, 5.399, 8.269], [13.965, 6.905, 14.226], [11.319, 5.498, 1.044], [12.347, 14.136, 7.935], [9.2, 10.713, 1.512], [7.578, 12.26, 12.387], [0.385, 9.364, 1.832], [12.305, 2.928, 9.685], [9.523, 9.451, 12.591], [9.253, 12.237, 8.661], [1.674, 8.576, 8.61], [9.213, 11.572, 4.937]], "Sb": [[10.454, 14.746, 11.612], [2.822, 11.702, 4.29], [3.531, 5.241, 9.029], [4.727, 3.848, 0.682], [4.391, 1.47, 4.07], [3.282, 7.591, 0.587]], "Te": [[4.523, 8.701, 5.038], [6.958, 1.725, 12.97], [2.472, 7.297, 10.752], [4.381, 3.266, 6.492], [0.066, 4.613, 14.894], [8.006, 14.03, 10.327], [9.904, 2.173, 10.183], [10.237, 3.18, 6.267], [5.856, 6.816, 1.728], [0.903, 14.265, 8.586], [8.185, 4.061, 0.493], [2.626, 3.097, 2.498], [9.24, 6.313, 6.54], [12.268, 14.415, 0.261], [2.589, 1.296, 10.305], [4.586, 13.639, 9.808], [12.673, 5.34, 8.658], [2.847, 10.607, 1.642], [12.113, 11.25, 3.171], [10.528, 2.326, 3.621], [5.527, 7.013, 8.149], [7.517, 9.953, 11.007], [3.231, 10.475, 7.696], [14.339, 9.586, 9.195], [5.551, 12.576, 3.41], [12.932, 3.503, 1.485], [1.55, 2.427, 6.365], [6.865, 10.361, 0.025], [8.277, 9.307, 3.72], [0.832, 3.373, 10.026], [10.093, 5.167, 13.709], [4.935, 14.509, 1.293], [5.453, 5.57, 4.219], [13.015, 10.664, 13.667], [12.382, 7.831, 1.049], [1.229, 1.426, 0.184], [4.973, 3.794, 11.013], [14.743, 3.885, 4.845], [12.413, 0.356, 4.255], [8.67, 5.851, 10.609], [1.49, 6.645, 2.607], [1.269, 14.045, 3.658], [10.473, 1.597, 0.274], [6.345, 5.936, 12.127], [11.771, 8.901, 11.263], [14.104, 11.836, 1.123], [14.167, 12.813, 6.65], [12.291, 13.064, 10.288], [10.309, 11.789, 13.58], [7.136, 11.866, 6.825], [1.56, 12.652, 14.377], [4.114, 10.006, 11.847], [4.278, 1.51, 13.948], [8.996, 8.833, 7.832], [8.464, 8.063, 14.572], [0.786, 8.685, 13.91], [1.523, 10.981, 11.445], [11.195, 10.118, 6.732], [4.898, 12.666, 12.654], [10.026, 14.112, 6.88], [0.223, 14.721, 13.034], [9.398, 5.441, 2.749], [8.195, 14.925, 14.706], [7.072, 2.892, 7.716], [1.311, 6.664, 6.823], [3.16, 5.354, 13.805], [13.472, 1.493, 7.865], [13.714, 2.993, 11.903], [3.869, 14.255, 6.966], [6.557, 14.617, 6.439], [12.725, 6.37, 11.946], [13.193, 8.179, 6.981], [8.693, 13.324, 2.81], [0.297, 10.058, 4.629], [6.651, 3.035, 3.388], [12.14, 6.534, 4.506]]}}, "structure_relaxed_by_dft": {"cubic_cell_side_angstrom": 15.17, "positions_angstrom": {"Ge": [[11.491, 13.761, 2.575], [5.979, 9.833, 2.523], [1.972, 8.233, 4.735], [12.718, 4.53, 6.236], [2.374, 14.553, 1.096], [2.479, 12.476, 9.45], [7.678, 5.615, 8.619], [13.985, 6.974, 14.329], [11.406, 5.582, 1.18], [12.579, 14.354, 7.985], [9.374, 10.858, 1.494], [7.63, 12.477, 12.505], [0.389, 9.523, 1.821], [12.527, 3.053, 9.856], [9.593, 9.616, 12.835], [9.519, 12.416, 8.705], [1.786, 8.67, 8.685], [9.318, 11.67, 4.995]], "Sb": [[10.613, 14.885, 11.754], [2.896, 11.75, 4.441], [3.628, 5.36, 9.19], [4.685, 3.839, 0.965], [3.212, 1.182, 4.367], [3.297, 7.642, 0.655]], "Te": [[4.407, 9.168, 4.993], [7.093, 1.725, 13.065], [2.537, 7.471, 10.914], [4.887, 3.281, 6.973], [0.019, 4.802, 15.119], [8.196, 14.174, 10.377], [10.139, 2.211, 10.348], [10.644, 2.964, 6.391], [5.755, 7.088, 1.883], [1.051, 14.525, 8.576], [8.145, 4.099, 0.929], [2.278, 3.048, 2.292], [9.342, 6.418, 6.764], [12.328, 14.589, 0.184], [2.604, 1.594, 10.426], [4.616, 13.915, 9.975], [12.93, 5.437, 8.705], [2.888, 10.717, 1.686], [12.294, 11.349, 3.13], [10.731, 2.294, 3.68], [5.615, 7.138, 8.262], [7.65, 10.148, 11.161], [3.284, 10.643, 7.731], [14.59, 9.639, 9.225], [5.603, 12.591, 3.328], [13.101, 3.592, 1.463], [1.563, 2.439, 6.31], [6.998, 10.61, 0.049], [8.323, 9.408, 3.753], [0.904, 3.725, 10.359], [9.936, 5.286, 14.19], [5.041, 14.611, 1.256], [5.479, 4.96, 4.799], [13.174, 10.718, 13.92], [12.453, 7.939, 1.012], [1.19, 1.361, 14.991], [4.965, 4.012, 11.298], [14.91, 3.987, 4.839], [12.658, 0.321, 4.12], [8.717, 6.141, 10.939], [1.402, 6.728, 2.639], [1.305, 14.328, 3.487], [10.578, 1.596, 0.304], [6.338, 6.144, 12.461], [11.894, 9.069, 11.578], [14.376, 12.026, 1.165], [14.496, 13.091, 6.755], [12.413, 13.182, 10.292], [10.459, 11.945, 13.815], [7.304, 12.162, 6.886], [1.663, 12.656, 14.588], [4.102, 10.084, 11.859], [4.516, 1.655, 14.198], [9.5, 8.894, 8.067], [8.469, 8.099, 14.71], [0.547, 8.851, 14.035], [1.531, 11.163, 11.5], [11.43, 10.075, 6.492], [4.888, 12.82, 12.601], [10.259, 14.285, 6.913], [0.484, 14.638, 12.944], [9.656, 5.496, 3.091], [8.427, 15.06, 14.609], [7.352, 3.023, 8.226], [1.518, 6.747, 6.877], [3.25, 5.521, 13.996], [13.753, 1.54, 8.108], [13.876, 3.162, 12.097], [3.849, 14.478, 6.911], [6.54, 14.711, 6.052], [12.744, 6.427, 12.069], [13.522, 8.246, 7.036], [8.864, 13.396, 2.832], [0.244, 10.225, 4.643], [6.429, 2.81, 3.311], [12.228, 6.478, 4.573]]}}, "run_times": ["melt and quench on a learned NEP in LAMMPS, and an anneal on PET-MAD-S 1.6, 6 runs (100 atoms): 865 to 1,266 s each on 4 vCPUs (AMD EPYC).", "r²SCAN+rVV10 relaxation in VASP, 6 runs (100 atoms): 814 to 3,491 s each on 16 vCPUs (AMD EPYC, Intel Xeon).", "r²SCAN response to a field in VASP, with no result, 3 runs: 111 to 132 s each on 16 vCPUs (AMD EPYC).", "r²SCAN+rVV10 elastic constants in VASP, 6 runs (100 atoms): 870 to 1,744 s each on 16 vCPUs (AMD EPYC, Intel Xeon).", "HSE06 levels in VASP, 4 runs (100 atoms): 203 to 310 s each on 16 vCPUs (AMD EPYC, Intel Xeon).", "r²SCAN optical spectrum in VASP, 4 runs (100 atoms): 535 to 845 s each on 16 vCPUs (AMD EPYC, Intel Xeon).", "r²SCAN response to a field in VASP (100 atoms): 2,861 s on 16 vCPUs (Intel Xeon).", "r²SCAN+rVV10 force constants in VASP (100 atoms): 859 s on 16 vCPUs (AMD EPYC)."]}